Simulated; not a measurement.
{"formula": "MnSiO3", "space_group": "P2_1/c", "property": "lattice thermal conductivity", "of": {"temperature_K": 300}, "method": {"name": "the phonons' Boltzmann equation with three-phonon, four-phonon and isotope scattering but none by spins, and wave-like tunnelling between branches, on forces from r²SCAN+U", "program": "The DFT code, phono3py 4.13 and FourPhonon 1.3, with our own scripts for the force constants", "known_error": "In our test of r²SCAN near 300 K on 44 crystals that are bonded in three dimensions, it lay typically 13% above single crystals' measured values and 50% above polycrystals', and one in ten was off by a factor of 2. None of those was a metal or a magnet, or held hydrogen."}, "notes": ["The conductivity is a mean over directions, for the perfect lattice as it is at 0 K, whether or not that survives to this temperature.", "The force constants were fitted to the forces in 70 randomly displaced supercells, with Born charges found by perturbation theory with PBEsol+U, on the crystal as relaxed in that.", "The forces are those of the antiferromagnetic state that was calculated, at 0 K. Heat that the spins carry is left out, and so is their scattering of phonons. That scattering would lower the lattice's part, above all where the spins are disordered. In our test at 300 K, MnF₂, MnO and MnTe, and NiO and Fe₂O₃ with a U, came out at 0.7 to 1.4 times their measured conductivities, but Cr₂O₃ at 3.4 times.", "The strongest bonds set the cubic forces' share, which says little of a loosely held atom.", "The carriers' medians are weighted by the heat that each mode carries, and that of the free path needn't be the product of the other two. These medians follow whichever modes still carry the heat, so more scattering can raise them.", "The carriers' speed along a direction is only its part that way, and the figures that name no direction are of the mean.", "Branches are counted from the lowest at each wavevector.", "The phonons' mesh has 175 wavevectors, and a listed mode's share of the heat is that of all its equivalent wavevectors together. The modes nearest Γ also stand for the longer waves that the mesh misses, so their shares, and those of the lowest frequencies, depend on the mesh.", "Tunnelling between branches is in the conductivity, and is left out of the shares of the heat and of the medians. Tunnelling isn't calculated again for any figure in grains, with one isotope or without four-phonon scattering.", "The grains' walls are taken to scatter every phonon.", "The heat capacity and the diffusivity too are the vibrations' alone.", "Wavevectors q are in the reciprocal axes of the conventional cell.", "The remaining notes are on the crystal's structure and ground state.", "The measured crystal that matches it was made under high pressure, and may be only metastable at normal pressure.", "In our tests on oxides of divalent Mn or Ni, the gap in r²SCAN with a U was mostly too narrow, by up to 1.8 eV.", "r²SCAN+U can choose the wrong magnetic order, or give one to a crystal that really has none."], "values": {"conductivity_W_per_m_K": 3.8, "conductivity_by_axis_W_per_m_K": {"a": 3.5, "b": 2.8, "c": 5.5}, "principal_conductivities_W_per_m_K": [2.8, 2.8, 5.8], "isotopically_pure_conductivity_W_per_m_K": 3.8, "conductivity_in_100_nm_grains_W_per_m_K": 2.9, "lattice_thermal_diffusivity_mm2_per_s": 1.5, "isochoric_heat_capacity_MJ_per_m3_K": 2.46, "heat_carriers": {"median_free_path_nm": 20, "median_speed_km_per_s": 3.2, "median_lifetime_ps": 5.6, "percent_of_heat_capacity_that_carries_half_the_heat": 0.69}, "heat_carriers_along_the_best_direction": {"median_speed_km_per_s": 2.5, "median_lifetime_ps": 3.1, "percent_of_heat_capacity_that_carries_half_the_heat": 1.2}, "heat_carriers_along_the_worst_direction": {"median_speed_km_per_s": 2.2, "median_lifetime_ps": 8.5, "percent_of_heat_capacity_that_carries_half_the_heat": 0.29}, "frequency_below_which_heat_is_carried_cm-1": {"50%": 59, "90%": 289}, "percent_of_heat_by_frequency_cm-1": {"0 to 50": 39, "50 to 100": 27, "100 to 150": 9, "150 to 200": 8, "200 to 250": 5, "250 to 300": 3, "300 to 350": 2, "350 to 400": 1, "400 to 450": 1, "450 to 500": 1, "over 500": 4}, "percent_of_heat_by_branch": {"1": 21, "2": 27, "3": 12, "4": 3, "5": 2, "6": 1, "7 to 120": 34}, "modes_that_carry_the_most_heat": [{"branch": 2, "at": "q = (0, 1/5, 0)", "equivalent_wavevectors": 2, "frequency_cm-1": 29, "speed_km_per_s": 3.9, "lifetime_ps": 88, "percent_of_heat": 7.5}, {"branch": 3, "at": "q = (1/5, 0, 0)", "equivalent_wavevectors": 2, "frequency_cm-1": 49, "speed_km_per_s": 6.7, "lifetime_ps": 20, "percent_of_heat": 4.7}, {"branch": 2, "at": "q = (1/5, 0, −1/7)", "equivalent_wavevectors": 2, "frequency_cm-1": 41, "speed_km_per_s": 3.9, "lifetime_ps": 46, "percent_of_heat": 4.4}, {"branch": 1, "at": "q = (1/5, 0, 0)", "equivalent_wavevectors": 2, "frequency_cm-1": 26, "speed_km_per_s": 4.0, "lifetime_ps": 33, "percent_of_heat": 2.8}, {"branch": 1, "at": "q = (1/5, 1/5, 0)", "equivalent_wavevectors": 4, "frequency_cm-1": 29, "speed_km_per_s": 3.0, "lifetime_ps": 28, "percent_of_heat": 2.4}, {"branch": 1, "at": "q = (0, 0, 1/7)", "equivalent_wavevectors": 2, "frequency_cm-1": 34, "speed_km_per_s": 4.2, "lifetime_ps": 17, "percent_of_heat": 2.2}, {"branch": 2, "at": "q = (1/5, 1/5, 0)", "equivalent_wavevectors": 4, "frequency_cm-1": 37, "speed_km_per_s": 3.6, "lifetime_ps": 14, "percent_of_heat": 1.8}, {"branch": 3, "at": "q = (0, 0, 1/7)", "equivalent_wavevectors": 2, "frequency_cm-1": 54, "speed_km_per_s": 6.4, "lifetime_ps": 6.1, "percent_of_heat": 1.8}], "heat_capacity_weighted_anharmonic_linewidth_percent_of_frequency": 2.4, "cubic_forces_at_classical_thermal_displacements_percent_of_harmonic": 14, "four_phonon_percent_of_heat_carrying_phonons_scattering": 10, "tunnelling_percent_of_conductivity": 18}, "structure": {"cell": {"a": 9.616, "b": 9.234, "c": 5.318, "beta": 102.89}, "sites": [["Mn", "4e", 0.2481, 0.0122, 0.4797], ["Mn", "4e", 0.249, 0.649, 0.4836], ["Si", "4e", 0.0505, 0.1653, 0.8004], ["Si", "4e", 0.4552, 0.1628, 0.2414], ["O", "4e", 0.1013, 0.213, 0.1081], ["O", "4e", 0.1225, 0.6593, 0.77], ["O", "4e", 0.1297, 0.0182, 0.7548], ["O", "4e", 0.3722, 0.6615, 0.1945], ["O", "4e", 0.3801, 0.0071, 0.2187], ["O", "4e", 0.3968, 0.2404, 0.4792]], "relaxed_in": "r²SCAN+U (U = 1.7 eV on Mn)", "starting_structure": "a measured one from the Crystallography Open Database"}, "ground_state": {"method": "r²SCAN+U", "program": "dft", "energy_above_hull_meV_per_atom": 0, "magnetic_order": "antiferromagnetic"}, "notes_on_the_results": {"notes": ["The direction of the lowest principal value lies 17° from the normal to b and c.", "The conductivity would be 11% higher without four-phonon scattering, and 1% lower in the relaxation-time approximation.", "Our own correction for the longest sound waves, which phono3py's mesh samples poorly, gives 14% of the conductivity.", "A separate calculation of its harmonic spectrum, by frozen waves, found no imaginary mode at its own wavevectors."]}, "run_times": {"this_property": ["Drawing of randomly displaced supercells: 7 s on 4 vCPUs (AMD EPYC).", "r²SCAN+U single point, 74 runs (spin-polarised): from 23 s (200 atoms, 1 k-point) to 2.2 min (200 atoms, 6 k-points) on 16 vCPUs (AMD EPYC), summing to 65 min.", "PBEsol+U single point (40 atoms, 20 k-points, spin-polarised): 45 s on 4 vCPUs (AMD EPYC).", "PBEsol+U single point (40 atoms, 84 k-points, spin-polarised): 40 s on 16 vCPUs (AMD EPYC).", "PBEsol+U relaxation (40 atoms, 20 k-points, spin-polarised, 8 steps): 38 s on 16 vCPUs (AMD EPYC).", "PBEsol+U single point with band energies, 3 runs (40 atoms, 84 k-points, spin-polarised): from 27 s (bands at 10 k-points) to 1.7 min (bands at 81 k-points) on 16 vCPUs (AMD EPYC), summing to 3.2 min.", "PBEsol+U DFPT permittivity and Born charges with their ground state (40 atoms, 20 k-points, 24-point k-mesh for the field's response in a reduced basis, spin-polarised): 6.5 min on 16 vCPUs (AMD EPYC).", "phono3py and FourPhonon, phonon Boltzmann transport with three-phonon scattering and randomly sampled four-phonon processes, after a fit of force constants to given forces (40 atoms, 175 three-phonon q-points): 16 min on 16 vCPUs (Intel Xeon).", "Together these used 25 vCPU-hours."]}}